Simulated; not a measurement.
{"title": "A matched pair for the selective deposition of HfO₂: Hf(NEtMe)₄, with BuSH as the inhibitor, on W(110) and on Si₃N₄", "precursor": "Hf(NEtMe)₄ [tetrakis(ethylmethylamido)hafnium]", "inhibitor": "BuSH [butanethiol]", "co-reactant": "H₂O [water]", "series": ["Selective deposition: each precursor, after BuSH [butanethiol], on two surfaces. The first is bare W(110), and the second is amorphous Si₃N₄ with 4.3 NH₂ and 4.3 NH per nm²", "Selective deposition: Hf(NEtMe)₄ [tetrakis(ethylmethylamido)hafnium], after each inhibitor, on two surfaces. The first is bare W(110), and the second is amorphous Si₃N₄ with 4.3 NH₂ and 4.3 NH per nm²"], "method": "Plane-wave PAW DFT, on periodic slabs. Learned potentials quenched any glass and proposed the poses and paths, and r²SCAN+rVV10 refined the lowest, so it gives the structures, bond lengths and charges. The other functionals' energies are single points on those structures, with hybrids only where the slab has a gap. A lower pose or path may exist, and only a few sorts of first reaction were searched. On a layer those were up to three sorts at what is left of the surface, and one attack on the inhibitor.", "known_errors": "Such calculations failed our test of whether they predict a measured selectivity. A kinetic rule, which we fixed beforehand, turned their energies into a call of growth on one surface, on the other, or with no selectivity. It was right for 22 of 50 published cases (44%), where always saying “no selectivity” is right for 25. Of the 25 selective cases it got 6 and had 3 backwards, and it called 9 of the other 25 selective. Where all the functionals agreed it was right for 19 of 38. On 24 further cases it got 11, as does that same guess. This tests the slabs, the energies and that rule together, and says nothing of any one energy's accuracy. The simpler comparisons of rates that are given here weren't tested themselves, and neither they nor the methods' agreement should be read as a forecast of whether or where a film grows. Each surface is one small, ideal patch, which is taken to stay as it is. A rate is that of the most reactive site that was found, however scarce, so a face with few such sites can seem as reactive as one with many. Steps, grain boundaries, dirt, later reactions, the precursor's decomposition in the gas and the growth of nuclei are left out, so a ratio of first steps' rates isn't a film's selectivity. This method's transition states missed our check against measurements: r²SCAN+rVV10 put 18 of 19, mostly of small molecules on silicon and metals, lower against the gas than experiments do, and was off by 0.38 eV on average (76% of their mean size, or 3.7 decades in a rate at 250 °C), and rev-vdW-DF2 by 0.30 eV (59%). A second check judged r²SCAN+rVV10's mean errors by pass marks that we fixed beforehand. Its measurements are mostly of small molecules, and its desorptions mostly of weakly bound ones, near 200 K. The 55 free-energy barriers to desorption from metals were 22% off, mostly too high, which passes, but is no better than guessing one value for all (rev-vdW-DF2 was 30% off, mostly too low, and misses). Without Au and Ag r²SCAN+rVV10's error is 32%, which would miss. The 31 on bare oxides and graphite were 18% off, which passes (rev-vdW-DF2 was 29% off, and misses). The 20 prefactors of desorption were 1.5 decades off, mostly too high, which only just passes, but is no better than guessing one value for all. The 16 free-energy barriers to a first reaction on metals were 26% off, mostly too low, which misses (rev-vdW-DF2 was 26% off, mostly too low, and misses). The 14 free-energy barriers to a layer's decomposition on metals were 51% off, mostly too high, which misses, and is no better than guessing one value for all (rev-vdW-DF2 was 50% off, and misses). The worst was four times too high, in a perfect layer that left its fragments no free site, and 3 more layers gave no value. The 10 chances that a precursor reacts at a collision were 4.2 decades off, too high in 8, which misses, and is no better than guessing one value for all (rev-vdW-DF2 was 4.0 decades off, too high in 8, and misses). About half of those references are our estimates from the dose that saturates a face, whereas the calculation is for its best site. The 12 chances that H₂ or CH₄ reacts at a collision with a metal were 1.6 decades off, too high in 12, which passes (rev-vdW-DF2 was 1.0 decades off, too high in 10, and passes). The 43 full layers' densities were 27% off, which misses. On metals the outcome was right for 42 of 43 molecules that react on heating, and 18 of 27 that leave whole, which misses. Another 5 of its slowest cases hadn't ended. No rate was checked for a precursor of Mo, Ru or Hf, on a native oxide, or for any precursor on a layer. The Si₃N₄ slab isn't in its lowest form. The values here count from the slab as it was prepared, unless they say otherwise.", "definitions": "Energies are electronic ones, in eV, with no zero-point term. A binding energy, a top and a reaction energy count from the surface and the molecule apart, and are negative where they lie lower. A reaction's top is its highest saddle, or what stands in for one, and its products may lie higher still. Its barrier is that top above the whole molecule's bound state, as it's given. No barrier was searched between that state and the gas or a path's start, so the desorption barrier is taken as the binding's size. A reaction's values are those of the site where its path was followed, and its product may lie lower at another. A table of the fastest reaction's rates takes each method's own fastest at each temperature. But on a layer each reaction's way in from the gas was followed too, and gives the top where it's the harder step. A layer's loss counts from the intact layer, with any co-reactant apart. It's that of one of the better-held molecules, so a weaker one may go sooner, and the last ones later. A method that has no value for it is given r²SCAN+rVV10's in the fates. Those and the uptakes are a freshly dosed layer's, before any co-reactant. A star marks what is bound to the surface, and ·H a molecule or ligand that has taken up a hydrogen.", "rates": {"about": "Rates are by transition-state theory, from each named method's energies on r²SCAN+rVV10's structures, with a value for each temperature. The spread is the range of the methods' logarithms. rev-vdW-DF2 and optB88-vdW are close kin, so their agreement shows little. Gases are ideal, with their translation, rigid rotation, symmetry number and spin. Calculated vibrations are r²SCAN+rVV10's harmonic ones, of the whole molecule and of the surface's light atoms that it engages. A small imaginary one counts as real, and any under 50 cm⁻¹ is raised to that. Estimated vibrations come from a rule of ours, which turns a gas's rigid motions into soft vibrations and is fitted to calculated ones, so their prefactors are only typical ones. On 919 calculated states, most of them outside that fit, it misses the free energy's thermal part by 12% on average (about 13-fold in a rate at 280 °C), and by far more with bulky ligands, so it's shifted to match a like calculated state where there is one. For a bulky precursor that is bonded or reacting on an insulator's layer, that shift instead comes from fits of ours to how tightly its structure is held, made on about 4,000 calculated states. With each face left out in turn, they miss those states' thermal part by 5% on average (about threefold in a rate at 250 °C). They're less sure in the most crowded states, and at a top that is no saddle. On a conductor's layer the same fits are used, and are less sure, since they were made on insulators. They're corrected there by half of their mean miss on the clean face, for that precursor or else for others. Every site is taken to cover 0.2 nm², to match the calculated one, to ignore its neighbours and to trap each molecule that strikes it while it's empty. Desorption follows from that by detailed balance. “At once” marks a constant over kT/h, about 10¹³ s⁻¹, where this theory fails and no spread is given. A reaction's rate is how fast an unreacted site is converted for good, if that were its only reaction. A product can fall back until its by-product leaves, or until a further step uses it up, which is assumed to take a second. Only the time that a site spends unreacted is counted, so a rate can exceed that step's. A reaction with no barrier, whose product lies below the bound molecule, is taken straight from the gas, with no wait as that molecule, so its rate is an upper limit. A layer's group that leaves as a molecule counts as lost only once it's in the gas. An H atom that splits off an arriving molecule on a metal is assumed not to return. The rate includes the wait for a molecule, so it can't exceed the collisions, and methods that all reach that limit may still differ on the barrier. Tunnelling, other conformers and a weakly bound molecule's free gliding are left out, so the spread isn't the whole error. These are single steps on an ideal face, and not rates of growth.", "celsius": [150, 250, 350], "pressures_Pa": {"precursor": 10, "inhibitor": 100, "co-reactant": 100}}, "surfaces": {"W(110)": {"is": "bare W(110)", "work_function_eV": {"r²SCAN+rVV10": 4.99}}, "Si₃N₄": {"is": "amorphous Si₃N₄ with 4.3 NH₂ and 4.3 NH per nm²", "note": "This is one patch of 1.2 nm² of one glass, whose sites differ from each other and from other patches'. Its top has tetrahedra that share an edge, which may be unusually reactive.", "slab's_band_edges_from_the_vacuum_eV": {"r²SCAN+rVV10": {"highest_filled": -4.53, "lowest_empty": -0.76}, "HSE06-D3(BJ)": {"highest_filled": -5.15, "lowest_empty": -0.75}}}}, "precursor_on_the_clean_surfaces": {"W(110)": {"cell": "1.13 nm², 64 atoms before the gas, 3×3 k-points and 510 eV", "doubts": ["Some of these results are doubtful; see the notes after them."], "whole_molecule": {"held_by": "3 bonds between its Hf and the face's W and 3 bonds between its N and the face's W", "shortest_distances_Å": {"its Hf to the face's W": 3.0, "its N to the face's W": 2.31}, "its_most_stretched_bond": "Hf–N, by 7%", "bader_charge_of_the_bound_molecule_e": -0.41, "binding_energy_eV": {"r²SCAN+rVV10": -3.84, "rev-vdW-DF2": -3.23, "optB88-vdW": -3.2, "spread": "0.64 eV (17%)"}, "vibrations": "calculated", "desorption": {"log10_prefactor_per_second_at_250_C": 23.9, "log10_rate_constant_per_second": {"r²SCAN+rVV10": [-21.7, -12.9, -7.0], "rev-vdW-DF2": [-14.5, -7.1, -2.2], "optB88-vdW": [-14.1, -6.8, -1.9], "spread": [7.6, 6.1, 5.1]}}}, "fastest_reaction_by_r²SCAN+rVV10_at_250_C": {"equation": "Hf(NEtMe)₄ → C₁₂H₃₁HfN₄* + H*, by C–H scission", "doubts": ["Some of these results are doubtful; see the notes after them."], "sort": "scission of one of its C–H bonds", "lengths_at_its_top_Å": {"C–H, parting": 1.49}, "bader_charge_of_the_gas's_atoms_at_its_end_e": -1.27, "reaction_energy_eV": {"r²SCAN+rVV10": -4.76, "rev-vdW-DF2": -4.0, "optB88-vdW": -3.85, "spread": "0.91 eV (19%)"}, "vibrations": "calculated", "log10_prefactor_per_second_at_250_C": 12.9, "notes_on_the_results": {"doubts": ["On its path the molecule comes near its periodic image, so the values include that contact."]}}, "other_reactions": [{"equation": "Hf(NEtMe)₄ → Hf(NEtMe)₃* + NEtMe*", "doubts": ["Some of these results are doubtful; see the notes after them."], "r²SCAN+rVV10": {"reaction_energy_eV": -3.97}, "notes_on_the_results": {"doubts": ["At 250 °C its product mostly falls back.", "On its path the molecule comes near its periodic image, so the values include that contact.", "Its reaction energy is that of a lower form of the product, to which no way was calculated."]}}], "notes_on_the_results": {"doubts": ["The bound molecule comes within 2.4 Å of its periodic image, so its energy includes that contact."]}}, "Si₃N₄": {"cell": "2.33 nm², 210 atoms before the gas, 1×1 k-points and 510 eV", "whole_molecule": {"held_by": "1 bond between its Hf and the face's N and 1 hydrogen bond between its N and the face's H", "shortest_distances_Å": {"its Hf to the face's N": 2.6, "its N to the face's H": 2.13}, "bader_charge_of_the_bound_molecule_e": -0.02, "binding_energy_eV": {"r²SCAN+rVV10": -1.25, "rev-vdW-DF2": -0.99, "optB88-vdW": -1.36, "HSE06-D3(BJ)": -1.36, "ωB97M-V": -1.38, "spread": "0.39 eV (31%)"}, "vibrations": "calculated", "desorption": {"log10_prefactor_per_second_at_250_C": 21.3, "log10_rate_constant_per_second": {"r²SCAN+rVV10": [7.7, 10.4, 12.1], "rev-vdW-DF2": [10.9, 12.9, "at once"], "optB88-vdW": [6.4, 9.3, 11.2], "HSE06-D3(BJ)": [6.4, 9.3, 11.2], "ωB97M-V": [6.2, 9.1, 11.1], "spread": [4.7, 3.8, null]}}}, "fastest_reaction_by_r²SCAN+rVV10_at_250_C": {"equation": "N–H* + Hf(NEtMe)₄ → N–Hf(NEtMe)₃* + HNEtMe", "sort": "exchange of its NEtMe with the face's N–H", "lengths_at_its_top_Å": {"N–H, parting": 1.29, "H–N, forming": 1.33, "Hf–N, forming": 2.39}, "reaction_energy_with_the_by_product_in_the_gas_eV": {"r²SCAN+rVV10": -0.68, "rev-vdW-DF2": -0.57, "optB88-vdW": -0.83, "HSE06-D3(BJ)": -0.92, "ωB97M-V": -0.81, "spread": "0.35 eV (51%)"}, "the_same_with_the_product_settled_to_a_lower_form_which_the_rates_do_not_use_eV": {"r²SCAN+rVV10": -0.99, "rev-vdW-DF2": -0.86, "optB88-vdW": -1.12, "HSE06-D3(BJ)": -1.21, "ωB97M-V": -1.11, "spread": "0.35 eV (35%)"}, "desorption_barrier_of_the_by_product_eV": {"r²SCAN+rVV10": 0.59, "rev-vdW-DF2": 0.47, "optB88-vdW": 0.63, "HSE06-D3(BJ)": 0.5, "ωB97M-V": 0.66, "spread": "0.19 eV (32%)"}, "vibrations": "calculated", "log10_prefactor_per_second_at_250_C": 12.5}, "other_reactions": [{"equation": "Hf(NEtMe)₄ → HfC₁₂H₃₂N₄*, with new covalent bonds, with further changes of bonds", "doubts": ["Some of these results are doubtful; see the notes after them."], "r²SCAN+rVV10": {"reaction_energy_eV": -2.15}, "notes_on_the_results": {"doubts": ["Bonds other than its own changed too, and the energies include that.", "Its reaction energy is that of a lower form of the product, to which no way was calculated."]}}]}}, "inhibitor_on_the_clean_surfaces": {"W(110)": {"cell": "1.13 nm², 64 atoms before the gas, 3×3 k-points and 510 eV", "whole_molecule": {"held_by": "2 bonds between its S and the face's W", "shortest_distances_Å": {"its S to the face's W": 2.42}, "bader_charge_of_the_bound_molecule_e": -0.22, "binding_energy_eV": {"r²SCAN+rVV10": -2.16, "rev-vdW-DF2": -1.87, "optB88-vdW": -1.83, "spread": "0.33 eV (15%)"}, "vibrations": "calculated", "desorption": {"log10_prefactor_per_second_at_250_C": 18.3, "log10_rate_constant_per_second": {"r²SCAN+rVV10": [-6.5, -1.8, 1.4], "rev-vdW-DF2": [-3.0, 1.1, 3.8], "optB88-vdW": [-2.5, 1.5, 4.2], "spread": [4.0, 3.3, 2.8]}}}, "fastest_reaction_by_r²SCAN+rVV10_at_250_C": {"equation": "BuSH → SBu* + H*, by S–H scission", "doubts": ["Some of these results are doubtful; see the notes after them."], "sort": "scission of its S–H bond", "bader_charge_of_the_gas's_atoms_at_its_end_e": -1.09, "vibrations": "calculated", "notes_on_the_results": {"doubts": ["No barrier was found on the path to its product, so its rate is an upper limit."]}}, "other_reactions": [{"equation": "BuSH → C₄H₉* + S* + H*, in which further bonds part too", "doubts": ["Some of these results are doubtful; see the notes after them."], "notes_on_the_results": {"doubts": ["Bonds other than its own changed too, and the energies include that.", "A path with a saddle 0.62 eV lower was passed over, for its poorer product or its other stages.", "Its reaction energy is that of a lower form of the product, to which no way was calculated."]}}]}, "Si₃N₄": {"cell": "1.16 nm², 105 atoms before the gas, 1×1 k-points and 510 eV", "whole_molecule": {"held_by": "1 hydrogen bond between its H and the face's N and 1 hydrogen bond between its S and the face's H", "shortest_distances_Å": {"its H to the face's N": 2.03, "its S to the face's H": 2.5}, "bader_charge_of_the_bound_molecule_e": -0.04, "binding_energy_eV": {"r²SCAN+rVV10": -0.77, "rev-vdW-DF2": -0.71, "optB88-vdW": -0.87, "HSE06-D3(BJ)": -0.88, "ωB97M-V": -0.77, "spread": "0.17 eV (22%)"}, "vibrations": "calculated", "desorption": {"log10_prefactor_per_second_at_250_C": 17.4, "log10_rate_constant_per_second": {"r²SCAN+rVV10": [9.4, 10.9, 11.9], "rev-vdW-DF2": [10.1, 11.5, 12.4], "optB88-vdW": [8.2, 9.9, 11.1], "HSE06-D3(BJ)": [8.0, 9.8, 11.0], "ωB97M-V": [9.4, 10.9, 11.9], "spread": [2.1, 1.7, 1.4]}}}, "fastest_reaction_by_r²SCAN+rVV10_at_250_C": {"equation": "NH₂* + BuSH → SBu* + NH₃", "sort": "condensation of its S–H with the face's N–H group", "lengths_at_its_top_Å": {"S–H, parting": 2.42, "H–N, forming": 1.02, "Si–S, forming": 2.84}, "reaction_energy_with_the_by_product_in_the_gas_eV": {"r²SCAN+rVV10": -0.19, "rev-vdW-DF2": -0.22, "optB88-vdW": -0.29, "HSE06-D3(BJ)": -0.34, "ωB97M-V": -0.2, "spread": "0.15 eV (79%)"}, "the_same_with_the_product_settled_to_a_lower_form_which_the_rates_do_not_use_eV": {"r²SCAN+rVV10": -0.32, "rev-vdW-DF2": -0.33, "optB88-vdW": -0.42, "HSE06-D3(BJ)": -0.46, "ωB97M-V": -0.36, "spread": "0.14 eV (44%)"}, "desorption_barrier_of_the_by_product_eV": {"r²SCAN+rVV10": 0.54, "rev-vdW-DF2": 0.51, "optB88-vdW": 0.57, "HSE06-D3(BJ)": 0.56, "ωB97M-V": 0.55, "spread": "0.06 eV (11%)"}, "vibrations": "calculated", "log10_prefactor_per_second_at_250_C": 11.6}, "other_reactions": [{"equation": "BuSH → SBu* + H*, by S–H scission, opening one of the face's Si–N bonds", "notes_on_the_results": {"doubts": ["At 250 °C its product mostly falls back."]}}]}}, "inhibitor_layers": {"W(110)": {"form": "a layer of C₄H₉S from BuSH, held by S–W bonds (BuSH → C₄H₉S* + ½ H₂)", "molecules_in_the_cell": 9, "molecules_per_nm2": 6.1, "height_Å": 8.1, "bonds_to_the_face": {"S–W": {"for_each_molecule": 2.9, "mean_Å": 2.48}}, "share_of_the_face_hidden_from_above": 0.99, "widest_opening_from_above_Å": 0.4, "widest_opening_with_one_missing_Å": 3.0, "energy_of_adding_the_first_eV": {"r²SCAN+rVV10": -2.84, "rev-vdW-DF2": -2.58, "optB88-vdW": -2.56, "spread": "0.28 eV (10%)"}, "loss_by_heat": {"equation": "C₄H₉S* → C₄H₉* + S*", "doubts": ["Some of these results are doubtful; see the notes after them."], "vibrations": "calculated and estimated", "notes_on_the_results": {"doubts": ["By r²SCAN+rVV10 at 250 °C its product mostly falls back, so its rate of crossing is an upper limit on its decomposing by this path.", "In C₄H₉S* → C₄H₉* + S* nothing was followed to the gas. Its products were reached by no joined path, and may still lie far above their lowest places. So the molecule may decompose nearly as fast as it crosses that top.", "Its reaction energy is that of a lower form of the product, to which no way was calculated.", "The layer is crowded, in that its weakest molecule gains 0.6 eV less than a lone one in r²SCAN+rVV10. Any one molecule's loss can relieve that, so a fast loss may only thin the layer."]}}, "loss_by_H₂O": {"equation": "C₄H₉S* + H₂O → BuSH + OH*", "doubts": ["Some of these results are doubtful; see the notes after them."], "note": "In r²SCAN+rVV10 its top is crossed far faster than this, and the rate is set by the escape of what leaves.", "vibrations": "calculated", "notes_on_the_results": {"doubts": ["This is of H₂O's binding. The face has rearranged under the bound molecule, in that 1 of its W–S bonds parted. The binding includes that, and no barrier to it was searched for.", "The layer is crowded, in that its weakest molecule gains 0.6 eV less than a lone one in r²SCAN+rVV10. Any one molecule's loss can relieve that, so a fast loss may only thin the layer."]}}}, "Si₃N₄": {"height_Å": 4.0, "bonds_to_the_face": {"S–Si": {"for_each_molecule": 1.0, "mean_Å": 2.16}}, "share_of_the_face_hidden_from_above": 0.75, "widest_opening_with_one_missing_Å": 5.9, "face's_protons_left_in_the_cell": {"N–H": 9}, "energy_of_adding_the_first_eV": {"r²SCAN+rVV10": -0.42, "rev-vdW-DF2": -0.42, "optB88-vdW": -0.54, "HSE06-D3(BJ)": -0.61, "ωB97M-V": -0.45, "spread": "0.19 eV (45%)"}, "notes_on_the_results": {"doubts": ["By r²SCAN+rVV10 this form wouldn't be taken up in 100 s at 100 Pa and then stay for a second, between 100 and 300 °C, so the layer may not form."]}}}, "precursor_on_a_full_layer": {"W(110)": {"note": "These take the layer as given, though r²SCAN+rVV10 doesn't show it to stay at 150 or 250 or 350 °C.", "cell": "1.48 nm², with 210 atoms in the slab and its layer, 2×2 k-points and a cutoff of 510 eV", "whole_molecule": {"held_by": "no bond or hydrogen bond, going by distances", "shortest_distances_Å": {"its H to an inhibitor's H": 2.22}, "height_of_its_Hf_above_the_undisturbed_layer's_highest_heavy_atom_Å": 4.6, "bader_charge_of_the_bound_molecule_e": 0.01, "binding_energy_eV": {"r²SCAN+rVV10": -0.59, "rev-vdW-DF2": -0.51, "optB88-vdW": -0.81, "spread": "0.30 eV (51%)"}, "vibrations": "estimated", "desorption": {"log10_rate_constant_per_second": {"r²SCAN+rVV10": ["at once", "at once", "at once"], "rev-vdW-DF2": ["at once", "at once", "at once"], "optB88-vdW": [12.2, "at once", "at once"]}}}}, "Si₃N₄": "It wasn't calculated, since this layer isn't shown to stay at any of these temperatures, by any of the methods."}, "precursor_on_a_layer_with_one_molecule_missing": {"W(110)": {"note": "These take the layer as given, though r²SCAN+rVV10 doesn't show it to stay at 150 or 250 or 350 °C.", "cell": "1.48 nm², with 196 atoms in the slab and its layer, 2×2 k-points and a cutoff of 510 eV", "whole_molecule": {"held_by": "no bond or hydrogen bond, going by distances", "shortest_distances_Å": {"its H to an inhibitor's H": 2.24}, "height_of_its_Hf_above_the_undisturbed_layer's_highest_heavy_atom_Å": 3.6, "bader_charge_of_the_bound_molecule_e": 0.01, "binding_energy_eV": {"r²SCAN+rVV10": -0.72, "rev-vdW-DF2": -0.62, "optB88-vdW": -0.97, "spread": "0.35 eV (49%)"}, "vibrations": "estimated", "desorption": {"log10_rate_constant_per_second": {"r²SCAN+rVV10": ["at once", "at once", "at once"], "rev-vdW-DF2": ["at once", "at once", "at once"], "optB88-vdW": [10.3, 12.2, "at once"]}}}, "fastest_reaction_by_r²SCAN+rVV10_at_250_C": {"equation": "Hf(NEtMe)₄ → C₁₂H₃₁HfN₄* + H*, by C–H scission", "doubts": ["Its way in between the inhibitors wasn't followed all the way from the gas, and may have a higher point.", "Some of these results are doubtful; see the notes after them."], "sort": "scission of one of its C–H bonds", "lengths_at_its_top_Å": {"C–H, parting": 1.71}, "reaction_energy_eV": {"r²SCAN+rVV10": 1.1, "rev-vdW-DF2": 1.61, "optB88-vdW": 1.12, "spread": "0.51 eV (46%)"}, "vibrations": "estimated", "log10_prefactor_per_second_at_250_C": 10.8, "notes_on_the_results": {"doubts": ["By r²SCAN+rVV10 at 250 °C its H could return within a second, so its rate holds only if that H is carried off.", "The search met a form of the layer that lies 0.20 eV below the one that it was given, and its energies count from that."]}}, "notes_on_the_results": {"doubts": ["The search met a form of the layer that lies 0.20 eV below the one that it was given, and its energies count from that."]}}, "Si₃N₄": "It wasn't calculated, since this layer isn't shown to stay at any of these temperatures, by any of the methods."}, "comparison": {"about": "These are calculated steps on ideal slabs, and no forecast of whether or where a film grows, even where the methods agree. A rule that we built on such steps called 22 of 50 published cases of selective deposition rightly (44%), where always saying “no selectivity” gets 25. What follows comes from the same states as the rates above. The precursor's uptake is how often an empty site gains it for at least a second. Where the bound molecule stays that long, every collision is assumed to count, less any that a calculated saddle before that state turns back. Otherwise it's the collisions times the chance of its likeliest reaction that leaves its central atom there. It has a range where a product can fall back or carry that atom off, or where the whole molecule, if it ignored its neighbours, would fill most sites but leaves within a second, as the further step that uses that state up takes a second or no time. Where r²SCAN+rVV10 has a by-product leave within that second, its calculated exit is the further step, and gives no range. By our own criterion the inhibitor stays where a lone molecule takes the layer's form within 100 s at 100 Pa, and then can't return to the gas within a second. A form that loses an H to a metal, or an acidic one to a bare metallic nitride's N or a metal's adsorbed O (whose hop to the metal is assumed), stays instead unless it's over 0.2 eV uphill in free energy, with that H adsorbed or gone as H₂ at 0.1 Pa, and always where we lack the H's energy. The layer is then taken to be complete, unless heat removes one of its molecules, or takes one over the top of a scission on a metal (other than a β hydrogen's), within a second, which may only thin it, and the precursor then has no rate. Nor has it where a form that wouldn't last crosses such a top, or loses one of two fragments other than H, sooner than it returns to the gas. Otherwise, where no form stays the surface is taken to be clean, though a few molecules may still break there, and where only another form does, whose layer wasn't calculated, the precursor has no rate. A layer is full by our own cut-off on what a further molecule gains, and a missing molecule's site is as it was before the inhibitor came. Further bonds, cross-links and reactions of a molecule's leftover ligands are left out, and only a few sorts of loss were searched. A form that has given off a by-product is assumed not to return, though on a hydroxylated oxide it might, by taking a neighbouring OH's proton.", "the_inhibitor's_fate": {"W(110)": {"r²SCAN+rVV10": ["thins or decomposes", "thins or decomposes", "thins or decomposes"], "rev-vdW-DF2": ["thins or decomposes", "thins or decomposes", "thins or decomposes"], "optB88-vdW": ["thins or decomposes", "thins or decomposes", "thins or decomposes"]}, "Si₃N₄": {"r²SCAN+rVV10": ["reacts too slowly to stay", "reacts too slowly to stay", "reacts too slowly to stay"], "rev-vdW-DF2": ["reacts too slowly to stay", "reacts too slowly to stay", "reacts too slowly to stay"], "optB88-vdW": ["reacts too slowly to stay", "reacts too slowly to stay", "reacts too slowly to stay"], "HSE06-D3(BJ)": ["reacts too slowly to stay", "reacts too slowly to stay", "reacts too slowly to stay"], "ωB97M-V": ["reacts too slowly to stay", "reacts too slowly to stay", "reacts too slowly to stay"]}}, "log10_of_the_precursor's_uptake_on_W(110)_over_that_on_Si₃N₄": {"without the inhibitor": {"r²SCAN+rVV10": [0.3, 1.7, 2.8], "rev-vdW-DF2": [2.2, 3.5, 4.3], "optB88-vdW": [0.0, 0.3, 1.3], "spread": [2.2, 3.2, 3.0]}}, "at_250_C": {"without the inhibitor": "By r²SCAN+rVV10, on W(110) the precursor binds by 3.8 eV and stays, and is assumed to be taken up at every collision, which is an upper limit, as any barrier on its way in is left out. On Si₃N₄ the precursor is taken up by reacting (N–H* + Hf(NEtMe)₄ → N–Hf(NEtMe)₃* + HNEtMe), at about 10^2 s⁻¹. Its calculated uptake is at least tenfold faster on W(110) by r²SCAN+rVV10 and rev-vdW-DF2, but within tenfold on the two by optB88-vdW. It's over 1 s⁻¹ on both by all 3 methods."}}, "run_times": {"about": "Measured hours of all the calculations that this pair draws on, most of which other records share. A card is a GPU.", "programs": ["dft", "dft", "PET-MAD-S 1.6.0", "dft-python", "simple-dftd3 1.7"], "r²SCAN+rVV10": {"core_hours": 2051.98}, "rev-vdW-DF2": {"core_hours": 222.3}, "optB88-vdW": {"core_hours": 242.62}, "HSE06-D3(BJ)": {"core_hours": 14.05, "card_hours": 0.11}, "ωB97M-V": {"core_hours": 1.86, "card_hours": 0.35}, "searches, and other runs": {"core_hours": 767.61, "card_hours": 0.22}}}